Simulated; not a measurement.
{"formula": "Sc5Co2IrIn2", "space_group": "P4/mbm", "property": "plasma frequency and Fermi velocity", "method": {"name": "r²SCAN", "program": "The DFT code and BoltzTraP2 26.3.1", "known_error": "In our tests on 28 metals, its plasma frequencies missed the measured ones by 13% in the median and were mostly too high, most of all in the magnets Fe and FeSn, at 1.7 and 2.6 times the measured."}, "notes": ["BoltzTraP2 interpolated the bands from 675 irreducible k-points. The sums over the Fermi surface are at 300 K, without spin–orbit coupling. The plasma frequency is Drude's, unscreened. All electrons are taken to have one mean free path λ, which isn't calculated. Correlations that make electrons heavier are left out.", "These are the figures of the magnetic order that is given, and can change much with that order.", "The remaining notes are on the crystal's structure and ground state.", "r²SCAN puts the magnetic metals Cr, Fe and Co too low in energy beside many of their compounds, so one that has been made can seem unstable, most of all where that element is among its competing phases.", "r²SCAN can give a metal moments that are too large, or that the real one lacks, and can choose the wrong order."], "structure": {"cell": {"a": 10.878, "c": 3.182}, "sites": [["Sc", "2c", 0, 0.5, 0.5], ["Sc", "8j", 0.0684, 0.1987, 0.5], ["Co", "4g", 0.3672, 0.8672, 0], ["Ir", "2a", 0, 0, 0], ["In", "4g", 0.1745, 0.6745, 0]], "relaxed_in": "r²SCAN", "starting_structure": "a calculated one from the Alexandria database"}, "values": {"plasma_frequency_eV": 2.43, "rms_fermi_velocity_1e5_m_per_s": 2.87, "resistivity_times_mean_free_path_1e-16_ohm_m2": 28.0, "lowest_plasma_frequency_eV": 2.2, "highest_plasma_frequency_eV": 2.83, "resistivity_times_mean_free_path_along_best_axis_1e-16_ohm_m2": 25.8, "resistivity_times_mean_free_path_along_worst_axis_1e-16_ohm_m2": 29.3}, "ground_state": {"method": "r²SCAN", "program": "dft", "energy_above_hull_meV_per_atom": 136, "magnetic_order": "antiferromagnetic"}, "notes_on_the_results": {"notes": ["The plasma frequency is 2.20 eV in the ab plane and 2.83 along c, with a root mean square of 2.43. On their own k-mesh, these sums have 0.52 states per eV and atom at the Fermi level.", "The resistivity times λ is 29.3 × 10⁻¹⁶ Ω m² in the ab plane and 25.8 along c, with a harmonic mean of 28.0."]}, "run_times": {"this_property": ["r²SCAN single point with band energies, 8 runs (20 atoms, 256 k-points, spin-polarised): from 1.9 min (bands at 44 k-points) to 6.6 min (bands at 320 k-points) on 16 vCPUs (Intel Xeon), summing to 38 min.", "BoltzTraP2, band interpolation and Boltzmann transport, 4 runs (20 atoms, 16 bands): from 3 s (44 irreducible k-points) to 10 s (675 irreducible k-points) on 4 vCPUs (AMD EPYC), summing to 23 s.", "Together these used 10 vCPU-hours."]}}